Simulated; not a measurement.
{"formula": "SiC", "space_group": "F-43m", "property": "a dopant's or impurity's charge states, levels and formation energy", "of": {"defect": "Ge on Si's site"}, "series": ["Guests on Si's site in SiC (F-43m)", "Ge on Si's site in different crystals"], "results": {"r²SCAN": {"method": {"name": "r²SCAN supercell at one k-point, searched from several starting structures in PBEsol, corrected for its size, and set against HSE06's band edges, with the energies of the states that are stable or nearly so from a larger supercell of 144 atoms", "program": "VASP 6.6.1 for the supercells and the alignment of the band edges, and our DFT code for the host's permittivities, gap in HSE06 and competing phases, with our own scripts for the search, the relaxations and the size correction", "known_error": "As it's run here, against 16 measured levels of s and p elements on a site (12 in Si or Ge), this method was 0.09 eV off on average, or 7% of the gap (34% at worst), where guessing mid-gap is 31% off. That passed our mark. It gave no value for 2 more. The tests of the method as it's run here weren't blind: the calculation, and our rules for which values count, were refined after results on those cases had been seen, though nothing was fitted to them. Formation energies were checked only for 8 interstitial 3d metals in Si, and were 0.43 eV (16%) from measured ones on average, and mostly too low.", "formation_energies": "They are VASP's, all lowered by 0.05 eV, which is our DFT code's difference from it on single points at a charge of 0, each with its own elements. That is because VASP's PAW files here are lighter."}, "values": {"host_band_gap_in_HSE06_eV": 2.23, "stable_charges": [0], "transition_levels": [], "formation_energy_with_fermi_level_at_valence_band_top_eV": {"0": 0.81}, "formation_energy_with_fermi_level_in_mid_gap_eV": 0.81, "growth_for_these_energies": {"favours_the_defect": "most", "chemical_potentials_from_elements_at_0_K_eV": {"Ge": 0.0, "Si": -0.59}, "in_equilibrium_with": ["elemental C", "elemental Ge"]}}, "bader_charges": {"method": "Bader's partition of r²SCAN's density in our DFT code, on VASP's structures and spins, in units of e. They are usually much smaller than formal charges.", "by_the_cell's_charge": {"0": {"guest": 1.52, "atom_that_it_replaces": 2.89, "nearest_neighbours": [{"element": "C", "count": 4, "mean_charge": -2.56, "in_the_perfect_crystal": -2.89}]}}}, "second_code": {"method": "Our DFT code repeated the stable states in r²SCAN as single points on VASP's structures and spins, with its own PAW files and its own energies of the elements. It then searched each for a lower electronic state, with the spin free and the atoms held. The structures, the band edges, any change in a larger supercell and any hydrogen-like estimate are taken from the first calculation, so those aren't checked.", "formation_energy_from_the_elements_in_mid_gap": {"VASP_eV": 1.45, "dft_eV": 1.4, "difference_as_percent": -3.2}, "search_by_charge": {"0": "It found no state more than 0.05 eV lower."}}}, "HSE06": {"method": {"name": "HSE06 supercell at one k-point, with the atoms relaxed from where r²SCAN left them after a search in PBEsol, and corrected for its size, with r²SCAN's changes of energy in a larger supercell of 144 atoms", "program": "Our DFT code, after the semilocal runs in VASP 6.6.1, with our own scripts for the search, the relaxations and the size correction", "known_error": "As it's run here, against 18 measured levels of s and p elements on a site (13 in Si or Ge), this method was 0.08 eV off on average, or 9% of the gap (36% at worst), and mostly too high, where guessing mid-gap is 32% off. That passed our mark. The tests of the method as it's run here weren't blind: the calculation, and our rules for which values count, were refined after results on those cases had been seen, though nothing was fitted to them."}, "values": {"host_band_gap_eV": 2.23, "stable_charges": [0], "transition_levels": []}}, "DD-RSH-CAM": {"method": {"name": "DD-RSH-CAM supercell at one k-point, with the atoms relaxed from where r²SCAN left them after a search in PBEsol, and corrected for its size, with r²SCAN's changes of energy in a larger supercell of 144 atoms", "program": "Our DFT code, after the semilocal runs in VASP 6.6.1, with our own scripts for the search, the relaxations and the size correction", "known_error": "As it's run here, against 16 measured levels of s and p elements on a site (13 in Si or Ge), this method was 0.10 eV off on average, or 10% of the gap (42% at worst), and mostly too high, where guessing mid-gap is 31% off. That passed our mark. It gave no value for 2 more. The tests of the method as it's run here weren't blind: the calculation, and our rules for which values count, were refined after results on those cases had been seen, though nothing was fitted to them."}, "values": {"host_band_gap_eV": 2.44, "stable_charges": [0], "transition_levels": []}}}, "agreement": "The functionals r²SCAN, HSE06 and DD-RSH-CAM agree that this defect stays neutral, with no donor or acceptor level. These results aren't independent: the hybrids start from r²SCAN's structures and spins, or from each other's, and try no other charge, and r²SCAN takes HSE06's band edges.", "formation_energy_from_the_elements_in_mid_gap": {"about": "The guest comes from its element at 0 K, and any atom that it replaces returns to its own, so no compound limits their chemical potentials. The Fermi level is in the middle of HSE06's gap, and each method has its own lowest charge there. The elements have r²SCAN's structures and magnetic orders in each method, but for weak moments and moves worth under 0.05 eV, and any change that r²SCAN found in a larger supercell is added in each. Unless it's noted otherwise, the r²SCAN and rev-vdW-DF2 values are VASP's, shifted by our DFT code's difference from it on single points in r²SCAN. The HSE06 value comes from the same code and supercells as its levels, with no dispersion forces. The rev-vdW-DF2 value comes from single points in VASP on r²SCAN's structures and spins, at each charge within 0.5 eV of the lowest in r²SCAN. HSE06's and rev-vdW-DF2's formation energies haven't been checked against measurements.", "r²SCAN": {"program": "VASP, shifted towards our DFT code", "charge": 0, "energy_eV": 1.4}, "HSE06": {"program": "our DFT code", "charge": 0, "energy_eV": 1.36, "by_charge_with_fermi_level_at_valence_band_top_eV": {"0": 1.36}}, "rev-vdW-DF2": {"program": "VASP, shifted towards our DFT code", "charge": 0, "energy_eV": 1.45}, "agreement": {"on_the_sign": "they agree", "spread_eV": 0.09, "spread_as_percent_of_the_mean_size": 6}}, "explaining_quantities": {"about": "These are for the first supercell, and the charges that came out stable, except those whose energy is only an estimate. Each functional relaxes from the last one's structure, and stops once it's predicted to gain under 8 meV more (16 in r²SCAN, after its first step), so distances may be a few hundredths of an Å off its own minimum, or still the last one's. One k-point can split bonds that should be equal, by as much as 6% for a soft centre in a narrow gap, and so a splitting of that size doesn't show a real distortion. A guest's move off its site may be false too. Orbitals are Kohn–Sham ones at the supercell's one k-point, which misses the band edges, and count from that functional's own valence-band top with no correction for the cell's charge, so they aren't transition levels. The nearest atoms needn't all be bonded.", "host_band_edges_on_r²SCAN's_structure_with_the_mean_potentials_aligned": {"r²SCAN": {"valence_band_top_eV": 0.0, "conduction_band_bottom_eV": 1.72}, "HSE06": {"valence_band_top_eV": -0.49, "conduction_band_bottom_eV": 1.74}}, "host_static_permittivity_in_r²SCAN_principal_values": [9.9, 9.9, 9.9], "r²SCAN": {"moments_and_shares": "within VASP's atomic spheres", "nearest_atoms_of_the_replaced_atom_Å": {"C": [1.89, 1.89, 1.89, 1.89]}, "by_charge": {"0": {"no_atom_moved_in_this_functional": true, "nearest_atoms_Å": {"C": [1.96, 1.96, 1.96, 1.97]}, "guest_off_its_site_Å": 0.0, "largest_move_of_a_host_atom_Å": 0.08, "the_cell's_moment_μB": 0, "highest_filled_orbital": {"eV": -0.09, "percent_on_the_guest": 2}, "lowest_empty_orbital": {"eV": 2.44, "percent_on_the_guest": 4}}}}, "HSE06": {"moments_and_shares": "Hirshfeld's and Voronoi's, in our DFT code", "nearest_atoms_of_the_replaced_atom_Å": {"C": [1.89, 1.89, 1.89, 1.89]}, "by_charge": {"0": {"nearest_atoms_Å": {"C": [1.95, 1.95, 1.95, 1.95]}, "guest_off_its_site_Å": 0.0, "largest_move_of_a_host_atom_Å": 0.07, "the_cell's_moment_μB": 0, "highest_filled_orbital": {"eV": -0.1, "percent_on_the_guest": 1}, "lowest_empty_orbital": {"eV": 2.97, "percent_on_the_guest": 2}}}}, "DD-RSH-CAM": {"moments_and_shares": "Hirshfeld's and Voronoi's, in our DFT code", "nearest_atoms_of_the_replaced_atom_Å": {"C": [1.89, 1.89, 1.89, 1.89]}, "by_charge": {"0": {"nearest_atoms_Å": {"C": [1.95, 1.96, 1.95, 1.96]}, "guest_off_its_site_Å": 0.0, "largest_move_of_a_host_atom_Å": 0.07, "the_cell's_moment_μB": 0, "highest_filled_orbital": {"eV": -0.11, "percent_on_the_guest": 1}, "lowest_empty_orbital": {"eV": 3.2, "percent_on_the_guest": 2}}}}}, "structure": {"host": {"relaxed_in": "r²SCAN", "relaxed_by": "our DFT code", "cell": {"a": 4.357}, "sites": [["Si", "4a", 0, 0, 0], ["C", "4c", 0.25, 0.25, 0.25]], "starting_structure": "a measured one from the Crystallography Open Database"}, "defect_in_r²SCAN": {"supercell_vectors_Å": [[0.0, -4.357, 8.713], [8.713, 0.0, 4.357], [-4.357, 8.713, 0.0]], "the_16_nearest_atoms_from_the_guest_by_charge_Å": {"0": [["C", 1.13, 1.13, 1.13], ["C", -1.13, -1.13, 1.13], ["C", 1.13, -1.13, -1.13], ["C", -1.13, 1.13, -1.13], ["Si", 0.0, -2.19, -2.19], ["Si", -2.19, 0.0, 2.19], ["Si", -2.19, -2.19, 0.0], ["Si", 0.0, 2.19, 2.19], ["Si", 2.19, 0.0, -2.19], ["Si", 2.19, 2.19, 0.0], ["Si", -2.19, 0.0, -2.19], ["Si", 2.19, 0.0, 2.19], ["Si", -2.19, 2.19, 0.0], ["Si", 0.0, -2.19, 2.19], ["Si", 0.0, 2.19, -2.19], ["Si", 2.19, -2.19, 0.0]]}}}, "notes": {"on all the methods": ["Charges from +2 to −2 were calculated, in a supercell of 72 atoms whose images lie 9.7 Å apart. There, at one mean-value k-point, away from Γ, VASP relaxed 18 defect structures with PBEsol, and then, with r²SCAN, the best at each charge that the defect held. A relaxation stops, often at its first step in the second functional, once it is predicted to gain under 4 meV more in the first or 8 meV in the second (16 after its first step), and that gain is counted. One that runs out of steps may have up to 50 meV left. The size correction (after Kumagai and Oba) uses a static permittivity of 9.9. Of the structures in PBEsol, 4 began from random distortions, at a charge of 0. Where PBEsol left other forms near the best there, the lowest few were relaxed in r²SCAN too. That stage found no clearly lower state that is counted.", "An electron that might trap itself beside it wasn't sought.", "Only the nearest neighbours are listed, so longer bonds may be left out.", "Every value leaves out spin–orbit coupling, which in r²SCAN hardly changes the host's gap.", "The host was relaxed with its symmetry kept. On a coarser k-mesh that both codes took, VASP's gap with the supercell's PAW files differs from our DFT code's in HSE06 by +0.004 eV (+0.2%), and in DD-RSH-CAM by +0.025 eV (+1.0%).", "DD-RSH-CAM's share of exact exchange comes from the electronic permittivity in r²SCAN, and wasn't made self-consistent. Fitted to the screening in the random-phase approximation on r²SCAN's bands, its inverse range is 1.45 Å⁻¹.", "The search can still miss a lower structure. In 91 settled defects of a random sample, twelve further random starting structures at each charge that they held lowered the least energy at some Fermi level by over 0.1 eV in 11, in r²SCAN's first supercell. The median of those falls was 0.4 eV (17% of the gap), and the largest 1.9 eV. Counting unstable charges too, 27 of 424 states fell by over 0.1 eV. This record's values include no such further random structures.", "To scale any error here, 0.1 eV is 4.5% of this crystal's gap in HSE06. The tests and other runs of ours that the methods' notes cite mostly used earlier builds of the programs."], "on r²SCAN": ["Aligned by the mean electrostatic potential, HSE06's valence-band top lies 0.49 eV below r²SCAN's, and its conduction-band bottom 0.01 eV above r²SCAN's, whose gap is 1.72 eV with the supercell's settings. Unless it is said below, a deep level stays put while those edges move, so its depth changes by that edge's shift.", "With r²SCAN, VASP also relaxed the states that are stable or nearly so in a larger supercell, of 144 atoms whose images lie 12.7 Å apart, and corrected them likewise. That changed their energies by 0.00 eV at 0. The results include those changes, while the structures are the first cell's. Any other charge takes the change of the nearest one that was repeated. Counting from the valence-band top, the first cell alone gave no level in the gap.", "The defect is neutral at every Fermi level, with no level in the gap.", "At a charge of 0, it has 4 C at 1.96 Å, where Si had 4 C at 1.89 Å.", "The chemical potentials rest on energies at 0 K in r²SCAN, by our DFT code, of the elements, the host and any competing phases, each relaxed within its symmetry and searched for lower magnetic states in small cells. Those phases were picked from lists of known and predicted crystals by earlier calculations and learned potentials' estimates, so one may have been missed. Unmeasured cells that seem to be only the host with a little of the guest weren't counted."], "on HSE06": ["Our DFT code then relaxed the perfect cell and one of the defect's structures in HSE06, on the same lattice. The perfect cell's atoms hardly moved. The valence-band top is the perfect cell's highest level, moved by HSE06's step from its k-point to the true top, and the gap of 2.2 eV is HSE06's by our DFT code.", "At each structure's end our DFT code searched for a lower electronic state, with the net spin free. The atoms were held in that search, so it can miss a state that is lower only once they have moved. For the states that count it found none more than 0.03 eV lower.", "With r²SCAN, VASP also relaxed the states that are stable or nearly so in a larger supercell, of 144 atoms whose images lie 12.7 Å apart, and corrected them likewise. That changed their energies by 0.00 eV at 0. HSE06 wasn't run in that cell, and its energies at those charges are given the same changes. Any other charge takes the change of the nearest one that was repeated.", "The defect is neutral at every Fermi level, with no level found in the gap. No positive state was found to be stable in the gap. No negative state was found to be stable in the gap.", "Counting from the valence-band top, the study from r²SCAN's energies, in the same gap, has no level in the gap.", "At a charge of 0, it has 4 C at 1.95 Å, where Si had 4 C at 1.89 Å.", "The defect's own relaxation in HSE06 gained 0.01 eV at 0."], "on DD-RSH-CAM": ["Our DFT code then relaxed the perfect cell and one of the defect's structures in DD-RSH-CAM, on the same lattice. The perfect cell's atoms hardly moved. The valence-band top is the perfect cell's highest level, moved by DD-RSH-CAM's step from its k-point to the true top, and the gap of 2.4 eV is DD-RSH-CAM's by our DFT code. DD-RSH-CAM's share of exact exchange falls from 100% at short range to 15% at long range, which is the inverse of the crystal's electronic permittivity, and is half way between at 0.3 Å.", "At each structure's end our DFT code searched for a lower electronic state, with the net spin free. The atoms were held in that search, so it can miss a state that is lower only once they have moved. For the states that count it found none more than 0.03 eV lower.", "With r²SCAN, VASP also relaxed the states that are stable or nearly so in a larger supercell, of 144 atoms whose images lie 12.7 Å apart, and corrected them likewise. That changed their energies by 0.00 eV at 0. DD-RSH-CAM wasn't run in that cell, and its energies at those charges are given the same changes. Any other charge takes the change of the nearest one that was repeated.", "The defect is neutral at every Fermi level, with no level found in the gap. No positive state was found to be stable in the gap. No negative state was found to be stable in the gap.", "Counting from the valence-band top, the study from r²SCAN's energies, in HSE06's gap of 2.2 eV, has no level in the gap.", "At a charge of 0, it has 4 C at 1.95 Å, where Si had 4 C at 1.89 Å.", "The defect's own relaxation in DD-RSH-CAM gained 0.00 eV at 0."]}, "run_times": ["HSE06 single point, with a search for lower states, in our DFT code (72 atoms): 85 s on 8 vCPUs (AMD EPYC).", "HSE06 relaxation, with a search for lower states, in our DFT code, 2 runs (72 atoms): 34 to 86 s each on 8 vCPUs (AMD EPYC).", "HSE06 band edges of the host in our DFT code (2 atoms): 5 s on 16 vCPUs (AMD EPYC).", "DD-RSH-CAM single point, with a search for lower states, in our DFT code (72 atoms): 107 s on 8 vCPUs (AMD EPYC).", "DD-RSH-CAM relaxation, with a search for lower states, in our DFT code, 2 runs (72 atoms): 48 to 111 s each on 8 vCPUs (AMD EPYC).", "DD-RSH-CAM band edges of the host in our DFT code (2 atoms): 7 s on 16 vCPUs (AMD EPYC).", "HSE06 single point of a reference in our DFT code, 2 runs (2 atoms): 7 to 22 s each on 8 vCPUs (AMD EPYC).", "r²SCAN single point, with a search for lower states, in our DFT code, 2 runs (72 atoms): 22 to 36 s each on 8 vCPUs (AMD EPYC).", "r²SCAN single point of a reference in our DFT code, 2 runs (2 atoms): 2 to 4 s each on 8 vCPUs (AMD EPYC)."]}